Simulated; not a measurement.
{"formula": "KCeCoSe3", "space_group": "Cmcm", "property": "Bader charges", "method": {"name": "r²SCAN+rVV10, with Bader's analysis of the density", "program": "our DFT code", "known_error": "In our tests on over 100 crystals, our DFT code's and VASP's mean charges of an element differed by 0.01 e in the median, and by about 0.3 e at most, in perchlorates, where our DFT code's match a calculation with all the electrons."}, "notes": ["A Bader charge is not an oxidation state: in a salt it's usually smaller, and in an alloy it also counts how the atoms share the space.", "Our own script averages the atoms' charges, and gives any maximum of the density on a bond between two like atoms of a non-metal or metalloid to those atoms.", "Electrons between the atoms, as in an electride, count as an atom's unless the density has a maximum there.", "The remaining notes are on the crystal's structure and ground state.", "r²SCAN leaves the 4f electron of trivalent Ce at the Fermi level, which can make an insulator a metal. A partly filled 4f shell has several states in r²SCAN, and a calculation can end in one that is up to 0.1 eV per atom above the lowest.", "Without a U, r²SCAN+rVV10 can turn an insulating sulfide or selenide with moments into a metal, as r²SCAN did GaV₄S₈ in our tests, though most such metals had no gap in HSE06 either.", "r²SCAN+rVV10 can give a metal moments that are too large, or that the real one lacks, and can choose the wrong order.", "r²SCAN puts the magnetic metals Cr, Fe and Co too low in energy beside many of their compounds, so this crystal's energy above the hull may be too high."], "caution": "The crystal's structure or ground state is in some doubt; see the notes after the results.", "values": {"mean_charges_e": {"K": 0.82, "Ce": 1.8, "Co": 0.65, "Se": -1.09}, "mean_basin_volumes_Å3": {"K": 21.5, "Ce": 20.0, "Co": 14.5, "Se": 36.2}}, "structure": {"cell": {"a": 4.172, "b": 14.315, "c": 11.015}, "sites": [["K", "4c", 0, 0.257, 0.25], ["Ce", "4a", 0, 0, 0], ["Co", "4c", 0, 0.5333, 0.25], ["Se", "4c", 0, 0.9339, 0.25], ["Se", "8f", 0, 0.3691, 0.5724]], "relaxed_in": "r²SCAN+rVV10", "starting_structure": "a calculated one from the Alexandria database"}, "ground_state": {"method": "r²SCAN+rVV10", "program": "our DFT code", "energy_above_hull_meV_per_atom": 36, "magnetic_order": "antiferromagnetic", "kind_of_order_is_decided_in_this_method": false}, "notes_on_the_results": {"notes": ["The remaining notes are on the crystal's structure and ground state.", "The magnetic order is undecided, since the lowest states are too close to rank with confidence."]}, "run_times": {"this_property": ["Our DFT code, r²SCAN+rVV10 single point with Bader charges (24 atoms, 144 k-points, spin-polarised): 69 s on 16 vCPUs (Intel Xeon)."]}}